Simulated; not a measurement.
{"material": "amorphous Si₅₈Ca₄₂ oxide", "nominal_atomic_percent": {"Ca": 16.28, "O": 61.24, "Si": 22.48}, "how_its_cells_were_made": "The learned potential PET-MAD-S 1.6 cooled 6 melts of about 98 atoms (starting temperature 3600 to 4100 K) at 78 to 91 K/ps, with its pressure corrected to DFT's, to 45% of their starting temperature, and then to 300 K in a few ps. VASP, in r²SCAN+rVV10 without spin, then relaxed each glass's atoms and volume at 0 K. Springs kept the hot anions from pairing. So fast a quench leaves more disorder than a real glass has, and the composition may really crystallise or unmix.", "cell": "Number 1 of 6. One cell's values scatter about the glass's.", "atoms_in_the_cell": {"Ca": 16, "O": 60, "Si": 22}, "structure": {"method": "A learned potential's quench, last relaxed in r²SCAN+rVV10 by our DFT code.", "cubic_cell_side_angstrom": 11.025, "positions_angstrom": {"Ca": [[2.8, 4.01, 0.46], [8.49, 3.32, 5.85], [1.38, 5.67, 4.13], [3.28, 2.51, 3.49], [2.08, 0.14, 9.39], [9.16, 5.28, 9.02], [5.29, 9.1, 6.57], [7.15, 3.37, 0.06], [5.16, 1.2, 7.24], [2.23, 6.82, 8.23], [10.29, 8.61, 8.61], [4.94, 10.6, 1.42], [6.51, 7.88, 9.77], [8.29, 10.38, 5.45], [9.32, 0.09, 0.82], [10.05, 3.98, 1.73]], "O": [[3.2, 8.15, 6.59], [1.28, 1.24, 4.46], [0.09, 6.46, 9.28], [10.57, 1.39, 8.6], [2.59, 10.0, 3.61], [4.17, 7.93, 9.97], [1.08, 3.57, 3.52], [3.96, 0.38, 10.66], [6.61, 5.42, 9.67], [7.84, 4.89, 1.55], [1.08, 2.41, 10.37], [3.28, 8.84, 1.37], [9.53, 3.37, 10.28], [10.05, 6.72, 0.59], [5.7, 6.3, 2.48], [0.03, 3.09, 5.9], [8.57, 6.05, 5.81], [6.72, 10.32, 0.09], [8.33, 1.41, 6.93], [1.64, 7.51, 10.91], [3.49, 4.75, 3.05], [10.74, 1.81, 1.6], [5.06, 0.97, 3.05], [1.51, 9.14, 8.34], [7.62, 4.22, 7.65], [11.0, 10.2, 3.74], [9.64, 10.27, 7.34], [3.62, 6.29, 0.99], [1.05, 7.99, 2.83], [7.33, 8.4, 5.93], [2.43, 3.38, 7.1], [4.77, 2.24, 5.31], [1.12, 5.53, 6.42], [9.14, 8.99, 10.49], [8.14, 2.12, 1.68], [6.04, 11.0, 5.43], [9.64, 8.84, 2.0], [8.45, 7.29, 8.16], [6.08, 1.4, 9.5], [0.85, 10.96, 0.23], [2.9, 4.87, 9.28], [6.21, 6.43, 7.23], [7.2, 2.1, 4.25], [8.46, 11.02, 3.22], [10.14, 5.35, 3.77], [2.42, 1.93, 1.49], [1.38, 10.04, 5.92], [10.04, 7.89, 4.5], [4.89, 2.96, 0.2], [8.41, 0.42, 9.46], [0.07, 3.9, 8.31], [3.5, 10.66, 7.39], [6.35, 9.95, 8.47], [4.97, 4.13, 7.78], [9.68, 2.3, 3.97], [7.55, 7.46, 0.93], [0.84, 5.03, 0.6], [7.97, 6.85, 3.39], [3.68, 2.25, 8.96], [3.44, 7.34, 3.44]], "Si": [[9.09, 8.01, 0.7], [3.23, 7.66, 0.17], [0.24, 2.54, 4.35], [7.27, 6.26, 2.06], [1.34, 10.66, 4.47], [10.64, 8.72, 3.24], [4.13, 6.1, 2.54], [0.93, 4.03, 6.92], [2.44, 9.48, 7.05], [4.62, 1.75, 10.24], [5.74, 1.27, 4.47], [2.58, 8.58, 2.83], [3.47, 3.76, 8.3], [1.05, 1.43, 0.81], [9.22, 0.63, 8.01], [9.19, 6.47, 4.35], [6.86, 10.93, 9.65], [10.78, 2.76, 9.48], [0.46, 6.36, 10.85], [8.35, 1.58, 3.16], [7.67, 7.1, 6.77], [6.32, 5.01, 8.14]]}}, "density": {"method": "The volume that VASP's r²SCAN+rVV10 gave after the learned potential's quench.", "known_error": "It was 4% from the measured density (root mean square) in 45 oxide glasses and dense films.", "g_per_cm3": 2.75}, "thermal_conductivity": {"method": "Calculated by the harmonic theory of Allen and Feldman, in r²SCAN+rVV10 without spin, by our plane-wave PAW DFT code. That relaxed the cell's atoms again at its volume, to 0.003 eV/Å, and found its force constants by perturbation theory, at 500 eV and Γ. They were interpolated to 4×4×4 wavevectors, with the long-ranged forces of the Born charges. A mode's diffusivity sums its couplings to the others by the heat flux, and we gave that sum's delta function a Gaussian's standard deviation of 1.3 meV, which is four spacings of the lower half of the modes. The modes have Bose–Einstein statistics, and the structure is frozen at every temperature. Anharmonicity, the long free paths of sound waves, any electrons' heat and a film's interfaces are left out.", "known_error": "It usually reads low, and it failed its check on films. For about 55 bulk oxide glasses at room temperature, it gave a median 0.8 of the measured value, and 0.65 to 1.1 for eight in ten. About a quarter of those were measured as diffusivities, which we multiplied by our own heat capacities. For 19 oxide and nitride films the median was 0.8 too, but that range was 0.5 to 1.6, and it predicted the changes between one laboratory's films no better than assuming none. In–Zn and In–Ga–Zn oxides read 0.45 to 0.75, and no oxide of Hf or Zr could be checked. Other temperatures are nearly unchecked, and the cold values can be much lower still, as Si₃N₄'s was at 100 K.", "at_300_k_w_per_m_k": 0.826, "along_x_y_and_z_at_300_k_w_per_m_k": [1.01, 0.761, 0.709], "by_temperature_w_per_m_k": {"100 K": 0.456, "150 K": 0.61, "200 K": 0.71, "250 K": 0.777, "300 K": 0.826, "400 K": 0.891, "500 K": 0.931, "600 K": 0.957}}, "dielectric_response": {"method": "Perturbation theory in r²SCAN+rVV10 by our DFT code, on a shifted 2×2×2 mesh, with the ions' part from the harmonic modes at Γ. One soft mode can dominate that part in a cell.", "known_error": "These weren't themselves checked against measurements. In 356 oxide cells both constants were a median 2% above those of a method in VASP, whose static constant erred by about 25% against measured oxides. That one was 1.6 to 1.8 times too high for five of nine films with much La or Zr, and only 0.4 to 0.6 of the four highest measured constants, those of Nb₂O₅, SrTa₂O₆, LaLuO₃ and a bismuth borate.", "electronic_dielectric_constant": 2.61, "static_dielectric_constant": 8.17, "mean_born_charges_e": {"Ca": 2.35, "O": -1.75, "Si": 3.06}}, "run_times": ["r²SCAN+rVV10 relaxation, perturbation theory with a field and Allen–Feldman sums in our DFT code (98 atoms): 394 s on 16 vCPUs (AMD EPYC)."]}